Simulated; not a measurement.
{"formula": "GeSiSe3", "space_group": "P-31m", "property": "plasma frequency and Fermi velocity", "method": {"name": "r²SCAN+rVV10", "program": "The DFT code and BoltzTraP2 26.3.1", "known_error": "In our tests on 28 metals, its plasma frequencies missed the measured ones by 13% in the median and were mostly too high, most of all in the magnets Fe and FeSn, at 1.7 and 2.6 times the measured."}, "notes": ["BoltzTraP2 interpolated the bands from 128 irreducible k-points. The sums over the Fermi surface are at 300 K, without spin–orbit coupling. The plasma frequency is Drude's, unscreened. All electrons are taken to have one mean free path λ, which isn't calculated. Correlations that make electrons heavier are left out."], "values": {"plasma_frequency_eV": 2.46, "rms_fermi_velocity_1e5_m_per_s": 3.29, "resistivity_times_mean_free_path_1e-16_ohm_m2": 34.7, "lowest_plasma_frequency_eV": 2.06, "highest_plasma_frequency_eV": 2.64, "resistivity_times_mean_free_path_along_best_axis_1e-16_ohm_m2": 32.7, "resistivity_times_mean_free_path_along_worst_axis_1e-16_ohm_m2": 39.3}, "structure": {"cell": {"a": 6.365, "c": 6.653}, "sites": [["Ge", "2c", "1/3", "2/3", 0], ["Si", "2e", 0, 0, 0.1716], ["Se", "6k", 0.3441, 0, 0.2636]], "relaxed_in": "r²SCAN+rVV10", "starting_structure": "a calculated one from the Alexandria database"}, "ground_state": {"method": "r²SCAN+rVV10", "program": "dft", "energy_above_hull_meV_per_atom": 86, "magnetic_order": "none"}, "notes_on_the_results": {"notes": ["The plasma frequency is 2.64 eV in the ab plane and 2.06 along c, with a root mean square of 2.46. On their own k-mesh, these sums have 0.50 states per eV and atom at the Fermi level.", "The resistivity times λ is 32.7 × 10⁻¹⁶ Ω m² in the ab plane and 39.3 along c, with a harmonic mean of 34.7."]}, "run_times": {"this_property": ["r²SCAN+rVV10 single point with band energies, 3 runs (10 atoms, 6×6×6 k-mesh): from 10 s (bands at 55 k-points) to 26 s (bands at 320 k-points) on 16 vCPUs (AMD EPYC), summing to 52 s.", "BoltzTraP2, band interpolation and Boltzmann transport, 2 runs (10 atoms, 2 bands): 3 s (55 irreducible k-points) and 4 s (128 irreducible k-points) on 4 vCPUs (AMD EPYC).", "Together these used 14 vCPU-minutes."]}}